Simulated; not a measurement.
{"formula": "Mg2SCl2", "space_group": "P-3m1", "property": "Bader charges", "method": {"name": "r²SCAN+rVV10, with Bader's analysis of the density", "program": "our DFT code", "known_error": "In our tests on over 100 crystals, our DFT code's and VASP's mean charges of an element differed by 0.01 e in the median, and by about 0.3 e at most, in perchlorates, where our DFT code's match a calculation with all the electrons."}, "notes": ["A Bader charge is not an oxidation state: in a salt it's usually smaller, and in an alloy it also counts how the atoms share the space.", "Our own script averages the atoms' charges, and gives any maximum of the density on a bond between two like atoms of a non-metal or metalloid to those atoms.", "The remaining notes are on the crystal's structure and ground state.", "The gap in r²SCAN+rVV10 is typically 20 to 30% too narrow, by our tests."], "values": {"mean_charges_e": {"Mg": 1.72, "S": -1.7, "Cl": -0.87}, "mean_basin_volumes_Å3": {"Mg": 5.5, "S": 28.9, "Cl": 30.7}}, "structure": {"cell": {"a": 3.647, "c": 8.812}, "sites": [["Mg", "2d", "1/3", "2/3", 0.1712], ["S", "1a", 0, 0, 0], ["Cl", "2d", "1/3", "2/3", 0.6751]], "relaxed_in": "r²SCAN+rVV10", "starting_structure": "a calculated one from the Alexandria database"}, "ground_state": {"method": "r²SCAN+rVV10", "program": "our DFT code", "energy_above_hull_meV_per_atom": 3, "magnetic_order": "none"}, "run_times": {"this_property": ["Our DFT code, r²SCAN+rVV10 single point with Bader charges (5 atoms, 450 k-points): 10 s on 4 vCPUs (Intel Xeon)."]}}